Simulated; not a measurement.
{"formula": "LaOF", "space_group": "R-3m", "property": "point defect", "of": {"defect": "Hf on La's site"}, "method": {"name": "HSE06 supercell at one k-point, with the atoms held where r²SCAN left them after a search in PBEsol, and corrected for its size", "program": "VASP 6.6.1, with our DFT code for the band gap and the permittivities, and pydefect 0.10.1 for the correction"}, "notes": ["Charges from +1 to −1 were calculated, in a supercell of 66 atoms whose images lie 10.7 Å apart. There, at one mean-value k-point, away from Γ, VASP relaxed twelve defect structures with PBEsol, and then, with r²SCAN, the best at each charge that the defect held. A relaxation stops, often at its first step in the second functional, once it is predicted to gain under 4 meV more in the first or 8 meV in the second, and that gain is counted. One that runs out of steps may have up to 50 meV left. The size correction (after Kumagai and Oba) uses a static permittivity of 12.7 to 14.7 by axis.", "Where Hf has a partly filled d or f shell, its levels are less sure, since its structures and spins come from semilocal functionals, and a hybrid too can misplace such a shell. Much of the conduction-band bottom lies on La, whose 4f levels r²SCAN misplaces, so the defect's levels are less sure than usual.", "Each charge's spin was chosen at a k-point that splits degenerate levels, and in PBEsol unless another came close there, so a higher one may be the true one. Only the nearest neighbours are listed, so longer bonds may be left out.", "Spin–orbit coupling is left out, though it is strong in the 5d shell of Hf, so any level or spin that involves that shell is less sure.", "The remaining notes are on the crystal's structure and ground state.", "The gap in r²SCAN is typically 20 to 30% too narrow, by our tests."], "caution": "Some of these results are doubtful; see the notes after them.", "values": {"host_band_gap_eV": 5.85, "stable_charges": null, "transition_levels": [{"charges": "+1/-1", "above_valence_band_eV": null, "below_conduction_band_eV": null}]}, "structure": {"cell": {"a": 4.049, "c": 20.224}, "sites": [["La", "6c", 0, 0, 0.2419], ["O", "6c", 0, 0, 0.1228], ["F", "6c", 0, 0, 0.3706]], "relaxed_in": "r²SCAN", "starting_structure": "a calculated one from the Materials Project"}, "ground_state": {"method": "r²SCAN", "program": "our DFT code", "energy_above_hull_meV_per_atom": 0, "magnetic_order": "none"}, "notes_on_the_results": {"notes": ["VASP then ran HSE06 on two of the defect's structures and on the perfect cell, with the atoms held. Those are the states that were stable in r²SCAN or might become so, with any other spin that lay lowest in PBEsol but that neither of the two could hold, and the hybrid hasn't tested any other charge. The valence-band top is the perfect cell's highest level, moved by r²SCAN's step from its k-point to the true top, and the gap of 5.9 eV is HSE06's by our DFT code.", "As the Fermi level rises through the gap, the defect's charge seems to go from +1 to −1. (+1/−1) isn't settled: at a charge of 0, the search for a trapped electron found only one that has at most a quarter of its orbital on any one atom, and whose depth this method can't give. Such a carrier can still be a small polaron that one atom shares with its neighbours. By r²SCAN or r²SCAN+rVV10, with the self-interaction taken out, most that we examined had over two thirds of their orbital on seven atoms. Whatever that state's energy, the charges +1 and −1 cross 5.19 eV above the valence-band top and 0.67 eV below the conduction-band bottom, so the donor level is at least that deep. The charge of −1 may not be stable at all, since the state at a charge of 0 may lie lower.", "Counting from the valence-band top, the study from r²SCAN's energies, in the same gap, has (+1/−1) unsettled at 5.06 eV. Not all of that study's levels are settled.", "At a charge of +1, it has 4 O at 2.02 to 2.10 Å and 1 F at 2.18 Å, where La had 4 O at 2.42 Å and 4 F at 2.59 Å (of which 3 F are now 2.91 to 2.94 Å away). At a charge of −1, it has 4 O at 1.99 to 2.03 Å and 1 F at 2.64 Å, where La had 4 O at 2.42 Å and 4 F at 2.59 Å (of which 3 F are now 2.80 to 2.97 Å away), and lies 0.4 Å off the site.", "HSE06 often makes so wide a gap too narrow, by a few tenths of an eV or, in the widest, by over 2 eV, so levels may lie further from one edge or both than is given, and one just inside the true gap may be missed."], "on_the_method": {"known_error": "Twenty donors' levels were 0.13 eV from measured ones on average, but the eight deeper than 0.1 eV were 0.3 off and the worst 1.2."}}, "run_times": {"this_property": ["Our DFT code, r²SCAN single point (6 atoms, 108 k-points): 5 s on 4 vCPUs (AMD EPYC).", "Our DFT code, HSE06 single point with band energies (6 atoms, 64 k-points, bands at 1 k-point): 16 s on 16 vCPUs (AMD EPYC).", "Our DFT code, r²SCAN single point with band energies (6 atoms, 196 k-points, bands at 4 k-points): 5 s on 4 vCPUs (AMD EPYC).", "Our DFT code, r²SCAN DFPT Γ-point phonons, permittivity and Born charges with their ground state (6 atoms, 108 k-points, further k-points of its own for the field's response): 23 s on 4 vCPUs (AMD EPYC).", "pydefect, finite-size charge corrections, 24 runs: 2 to 4 s each on 4 vCPUs, summing to 61 s.", "Its runs, timed or not, include those on the perfect crystal, and the semilocal search for the defect's structures."]}}